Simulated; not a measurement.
{"material": "HfO2 with Si on 6.25% of the cation sites, as a (111) film at +3% biaxial strain", "series": ["Fluorite oxides with 2 Si on cation sites, in a cell of 32 formula units, as a (111) film at +3% strain: the host changes", "HfO2 with 2 Si on cation sites, in a cell of 32 formula units, as a (111) film: the strain changes", "HfO2 with 2 X on cation sites, in a cell of 32 formula units, as a (111) film at +3% strain: the element X changes"], "method": "Plane-wave PAW DFT in our DFT code, with static nuclei, in a neutral periodic cell of 32 formula units, Hf30Si2O64. Structures were searched with the learned potential PET-MAD, which also proposed the steps, and relaxed on r²SCAN+rVV10's forces at the k-point (¼, ¼, ¼). Values in r²SCAN, PBEsol and LDA are each relaxed again in that functional, on its own lattice, and HSE06's are single points on the r²SCAN+rVV10 structures. Energies, gaps and charges are taken on four k-points that include Γ, after a search for lower electronic states, which also tries spin in the main method, and in the others if the gap is narrow. A gap is between the last filled and the first empty level there, a defect's included. The smooth cutoff is centred at 570 eV, or 510 eV in HSE06. The film is a bulk cell with no surfaces, whose plane is held at this strain from the same composition's stress-free polar phase (positive is tensile). It can stretch and shear out of that plane. The polar phase's long axis is a, its polar and spacer layers alternate along b, and its polar axis is c. Space groups are those of the pure oxides. Each phase was tested for a plateau by relaxing its atoms further, towards 0.001 eV/Å, and then its cell if they moved, and any fall of over 0.5 meV per formula unit was kept. The cations are in one fixed quasi-random arrangement. Coordinations are Hoppe's effective ones, with their weighted bond lengths. The search for the tetragonal phase leans against forms in which Hf and Zr lose their eighth bond, and of two searches for a sevenfold phase, one that keeps it whole is preferred to one that half collapses. Each rival phase is clamped to the same plane, in the lowest of the orientations that fit it best. The polar phase has the film's named orientation, and is listed again in its own lowest one, which is the fair match for its rivals. Lattices are in the first one's axes. The orientations that are tried follow the pure phase's shape and symmetry, so with dopants or vacancies an untried one can lie lower. The other methods keep the main one's orientations, which needn't be their lowest, as the functionals differ in how far they favour a denser one. A phase that wasn't found may last in an orientation that fits less well. Two cells' levels are lined up by the mean electrostatic potential at their O atoms. There is no vibrational, surface or interface energy.", "known_errors": ["The checks against measurements give mean differences, for r²SCAN+rVV10 unless another method is named. Our marks were set beforehand. A value's is in brackets, and changes between compositions or stresses have to be within 50% of their size, with 80% going the right way.", "The polar phase's lattice constants, against measured ones of HfO2 with Ce, Y or Zr and of ZrO2: 0.6% off on 16 values (mark 1%). This met our marks.", "The HSE06 gap, against a film of Hf0.5Zr0.5O2: 6% too high on 1 value (mark 10%). This met our marks.", "The tetragonal phase's energy over the monoclinic's at 0 K, against the heats of that change in hot HfO2 and ZrO2: 28% too high on 2 values (mark 30%); the change is 98% off. This missed our marks.", "Whether the dopants with which one lab found a high remanent polarisation (Y, La, Sr, Ba, Nd, Sm and Er) favour polar over monoclinic HfO2, at 6.25%, more than those with a low one (Al, Ga, In, Mg, Co and Ni): 42 of 42 pairs go the right way. This met our marks. The order within either group wasn't tested.", "Which way HfO2's phases move with more Y, Sr, Ba, Mg or Ce, against experiment: 5 of 6 go the right way. This met our marks. The wrong one is Mg's.", "Other dopants weren't checked, nor the effects of vacancies or strain.", "VASP's r²SCAN+rVV10 differs by 6% on 23 energies (of 36 meV per formula unit on average).", "In undoped crystals, on 33 energies (of 47 meV per formula unit on average), the differences from the RPA are 6% for r²SCAN+rVV10, 33% for r²SCAN, 13% for PBEsol, 35% for LDA and 50% for HSE06.", "A doped cell's stress-free phases are searched twice, the second time harder. So a lower form may remain.", "Another quasi-random arrangement of the dopants changed 84 energies between phases by 24% on average, and 28 meV per formula unit at most."], "doubts": ["Some of these results are doubtful; see the notes after them."], "energy_over_the_monoclinic_phase_meV_per_formula_unit": {"antipolar orthorhombic (Pbca)": {"r²SCAN+rVV10": 78.3, "r²SCAN": 96.2, "PBEsol": 89.2, "LDA": 78.5, "HSE06": 81.6, "methods_agree_on_the_sign": "yes"}, "tetragonal (P4₂/nmc)": {"r²SCAN+rVV10": -15.9, "r²SCAN": -10.1, "PBEsol": -0.1, "LDA": -4.5, "HSE06": -20.8, "methods_agree_on_the_sign": "too close to tell"}, "non-polar orthorhombic (Pbcn)": {"r²SCAN+rVV10": 26.6, "r²SCAN": 7.1, "PBEsol": 36.3, "HSE06": -13.7, "methods_agree_on_the_sign": "no among these, but there is no value in LDA"}}, "lowest_of_these": {"r²SCAN+rVV10": "tetragonal", "r²SCAN": "tetragonal", "PBEsol": "tetragonal or monoclinic (within 2 meV)", "LDA": "tetragonal", "HSE06": "tetragonal"}, "phases": {"polar orthorhombic (Pca2₁)": {"search": "PET-MAD relaxed 1 start, of which 0 kept this phase, and r²SCAN+rVV10 refined 1.", "not_found": "In r²SCAN+rVV10 it distorted past our own limits for counting it as that phase, or changed its variant. It ended 0.34 Å rms from the pure polar phase, with 6 atoms over 0.7 Å from its sites, and 43% of the way to the monoclinic phase. That end lies at +16.1 meV per formula unit from the monoclinic phase."}, "monoclinic (P2₁/c)": {"search": "PET-MAD relaxed 29 starts, of which 27 kept this phase, and r²SCAN+rVV10 refined 4.", "r²SCAN+rVV10": {"a_b_c_A": [5.164, 5.25, 4.958], "angles_deg": [91.0, 95.5, 91.7], "volume_per_cation_site_A3": 33.43, "by_element": {"Si": {"coordination": 5.2, "bond_A": 1.794, "bader_charge_e": 3.28}, "Hf": {"coordination": 6.6, "bond_A": 2.121, "bader_charge_e": 2.72}, "O": {"coordination": 3.2, "bond_A": 2.083, "bader_charge_e": -1.38}}, "mean_stress_in_the_plane_GPa": 0.3}, "r²SCAN": {"a_b_c_A": [5.195, 5.255, 4.976], "angles_deg": [91.1, 95.4, 91.8]}, "PBEsol": {"a_b_c_A": [5.162, 5.253, 4.953], "angles_deg": [91.0, 95.5, 91.6]}, "LDA": {"a_b_c_A": [5.102, 5.219, 4.906], "angles_deg": [91.0, 95.6, 91.6]}, "gap_eV": {"r²SCAN+rVV10": 4.5, "r²SCAN": 4.55, "PBEsol": 3.9, "LDA": 3.87, "HSE06": 5.64}}, "antipolar orthorhombic (Pbca)": {"search": "PET-MAD relaxed 20 starts, of which 20 kept this phase, and r²SCAN+rVV10 refined 3.", "r²SCAN+rVV10": {"a_b_c_A": [5.255, 5.062, 5.095], "angles_deg": [91.7, 92.8, 92.8], "volume_per_cation_site_A3": 33.79, "by_element": {"Si": {"coordination": 4.3, "bond_A": 1.727, "bader_charge_e": 3.27}, "Hf": {"coordination": 6.6, "bond_A": 2.148, "bader_charge_e": 2.73}, "O": {"coordination": 3.1, "bond_A": 2.096, "bader_charge_e": -1.38}}, "mean_stress_in_the_plane_GPa": 11.0}, "r²SCAN": {"a_b_c_A": [5.271, 5.077, 5.111], "angles_deg": [91.6, 92.9, 92.9]}, "PBEsol": {"a_b_c_A": [5.254, 5.06, 5.091], "angles_deg": [91.7, 92.8, 92.8]}, "LDA": {"a_b_c_A": [5.208, 5.016, 5.044], "angles_deg": [91.8, 92.6, 92.7]}, "gap_eV": {"r²SCAN+rVV10": 4.36, "r²SCAN": 4.38, "PBEsol": 3.79, "LDA": 3.77, "HSE06": 5.51}}, "tetragonal (P4₂/nmc)": {"search": "PET-MAD relaxed 18 starts, of which 18 kept this phase, and r²SCAN+rVV10 refined 1.", "r²SCAN+rVV10": {"a_b_c_A": [5.215, 5.043, 5.136], "angles_deg": [91.4, 92.8, 93.5], "volume_per_cation_site_A3": 33.65, "by_element": {"Si": {"coordination": 4.0, "bond_A": 1.664, "bader_charge_e": 3.31}, "Hf": {"coordination": 6.4, "bond_A": 2.125, "bader_charge_e": 2.73}, "O": {"coordination": 3.0, "bond_A": 2.067, "bader_charge_e": -1.39}}, "mean_stress_in_the_plane_GPa": 4.1, "rms_shift_from_the_pure_phase_A": 0.34, "share_of_Hf_and_Zr_with_eight_bonds_of_those_that_vacancies_allow": 0.27}, "r²SCAN": {"a_b_c_A": [5.235, 5.055, 5.149], "angles_deg": [91.4, 92.9, 93.6]}, "PBEsol": {"a_b_c_A": [5.205, 5.041, 5.138], "angles_deg": [91.4, 92.8, 93.6]}, "LDA": {"a_b_c_A": [5.149, 5.0, 5.097], "angles_deg": [91.4, 92.7, 93.6]}, "gap_eV": {"r²SCAN+rVV10": 4.93, "r²SCAN": 4.95, "PBEsol": 4.37, "LDA": 4.34, "HSE06": 6.13}}, "non-polar orthorhombic (Pbcn)": {"search": "PET-MAD relaxed 18 starts, of which 18 kept this phase, and r²SCAN+rVV10 refined 3.", "r²SCAN+rVV10": {"a_b_c_A": [5.551, 4.959, 5.141], "angles_deg": [92.3, 88.9, 90.5], "volume_per_cation_site_A3": 35.34, "by_element": {"Si": {"coordination": 5.8, "bond_A": 1.83, "bader_charge_e": 3.31}, "Hf": {"coordination": 5.8, "bond_A": 2.086, "bader_charge_e": 2.74}, "O": {"coordination": 2.8, "bond_A": 2.057, "bader_charge_e": -1.39}}, "mean_stress_in_the_plane_GPa": 3.4}, "r²SCAN": {"a_b_c_A": [5.586, 4.963, 5.165], "angles_deg": [92.3, 88.8, 90.5]}, "PBEsol": {"a_b_c_A": [5.554, 4.958, 5.142], "angles_deg": [92.3, 88.8, 90.4]}, "gap_eV": {"r²SCAN+rVV10": 5.17, "r²SCAN": 5.08, "PBEsol": 4.54, "HSE06": 6.34}}, "best-oriented polar": {"search": "PET-MAD relaxed 2 starts, of which 0 kept this phase, and r²SCAN+rVV10 refined 1.", "not_found": "In r²SCAN+rVV10 it distorted past our own limits for counting it as that phase. It ended 0.34 Å rms from the pure polar phase, with 6 atoms over 0.7 Å from its sites, and 43% of the way to the monoclinic phase. That end lies at +16.1 meV per formula unit from the monoclinic phase."}}, "r²SCAN+rVV10_structure_of_the_polar_start's_end": {"cell_A": [[10.594, -0.097, -0.288], [-0.262, 10.177, -0.288], [-0.262, -0.097, 10.047]], "fractional_positions": {"Si": "0.0241 0.9944 0.0037; 0.2265 0.4794 0.2600", "Hf": "0.0295 0.0164 0.5142; 0.9872 0.2305 0.2385; 0.9893 0.2614 0.7737; 0.0307 0.5143 0.0158; 0.0120 0.5107 0.4863; 0.9871 0.7782 0.2753; 0.9796 0.7404 0.7511; 0.2303 0.0108 0.2484; 0.2308 0.9801 0.7786; 0.2580 0.2470 0.0058; 0.2719 0.2405 0.5093; 0.2242 0.5089 0.7434; 0.2769 0.7319 0.0113; 0.2548 0.7314 0.4860; 0.5079 0.0157 0.9949; 0.5177 0.0155 0.5104; 0.4822 0.2481 0.2587; 0.4851 0.2737 0.7759; 0.5321 0.5173 0.0076; 0.5075 0.5106 0.4898; 0.4864 0.7656 0.2731; 0.4749 0.7385 0.7475; 0.7197 0.0043 0.2489; 0.7298 0.9855 0.7664; 0.7625 0.2392 0.9833; 0.7760 0.2377 0.5018; 0.7431 0.4769 0.2661; 0.7295 0.5114 0.7411; 0.7771 0.7446 0.0056; 0.7578 0.7397 0.4919", "O": "0.1473 0.1538 0.1378; 0.1147 0.1462 0.3836; 0.1815 0.1115 0.6321; 0.0861 0.1133 0.8924; 0.0758 0.4071 0.1855; 0.1850 0.4133 0.4132; 0.0674 0.4005 0.6506; 0.1572 0.3801 0.8969; 0.2039 0.5835 0.1243; 0.1038 0.6399 0.3634; 0.1289 0.6446 0.6228; 0.1159 0.6406 0.8815; 0.0550 0.9253 0.1587; 0.1537 0.8894 0.3986; 0.0623 0.9024 0.6801; 0.1658 0.9023 0.9514; 0.3870 0.1163 0.1259; 0.3600 0.0996 0.3820; 0.4303 0.1463 0.6217; 0.3508 0.1214 0.8755; 0.3133 0.3609 0.1881; 0.4253 0.3392 0.4265; 0.3171 0.3522 0.6828; 0.4171 0.3565 0.9460; 0.4445 0.6577 0.1048; 0.3448 0.5923 0.3479; 0.3770 0.6071 0.6092; 0.3625 0.6054 0.8685; 0.3096 0.8435 0.1856; 0.4123 0.8421 0.4395; 0.3068 0.8379 0.6686; 0.4050 0.8588 0.9076; 0.6465 0.1380 0.1165; 0.6094 0.1398 0.3721; 0.6841 0.0984 0.6057; 0.6004 0.1339 0.8644; 0.5701 0.3999 0.1763; 0.6722 0.3993 0.4322; 0.5604 0.4146 0.6649; 0.6599 0.3894 0.8982; 0.6990 0.5977 0.1098; 0.6068 0.6310 0.3621; 0.6303 0.6451 0.6175; 0.6129 0.6467 0.8731; 0.5528 0.9113 0.1653; 0.6518 0.8861 0.4027; 0.5578 0.9022 0.6785; 0.6704 0.9030 0.9379; 0.9140 0.1040 0.0793; 0.8618 0.1115 0.3533; 0.9327 0.1524 0.6025; 0.8412 0.1386 0.8349; 0.8259 0.3347 0.1613; 0.9126 0.3581 0.3989; 0.8173 0.3528 0.6735; 0.9179 0.3646 0.9299; 0.9477 0.6595 0.1099; 0.8604 0.6209 0.3622; 0.8819 0.6071 0.6138; 0.8615 0.6212 0.8689; 0.8120 0.8471 0.1857; 0.9112 0.8610 0.4411; 0.8133 0.8358 0.6761; 0.9248 0.8811 0.9195"}}, "notes_on_the_results": {"doubts": ["The cell that is listed as tetragonal is so only on average. It has distorted with the cell's own period, and only 27% of the Hf and Zr that could have eight bonds keep them. An undistorted tetragonal phase would lie higher.", "In LDA, the Pbcn phase relaxed to a structure nearer to the tetragonal phase. It ended 0.33 Å rms from the pure tetragonal phase, with 0 atoms over 0.7 Å from its sites, and 14% of the way to the monoclinic phase."]}, "run_times": ["one phase's search with PET-MAD, and its r²SCAN+rVV10 relaxations in our DFT code, 5 runs (96 atoms): 229 to 544 s each on 4 vCPUs (AMD EPYC).", "one phase's search with PET-MAD, and its r²SCAN+rVV10 relaxations in our DFT code, 5 runs (96 atoms): 185 to 500 s each on 8 vCPUs (AMD EPYC).", "tighter r²SCAN+rVV10 relaxations of the phases in our DFT code, 5 runs (96 atoms): 81 to 146 s each on 8 vCPUs (AMD EPYC, Intel Xeon).", "one phase's r²SCAN+rVV10 relaxations in our DFT code as a clamped film, with starts and steps from PET-MAD, 6 runs (96 atoms): 168 to 773 s each on 8 vCPUs (AMD EPYC, AMD EPYC 9755, Intel Xeon).", "r²SCAN+rVV10 single points in our DFT code, with a search for lower electronic states and Bader charges (96 atoms): 1,170 s on 8 vCPUs (Intel Xeon).", "the phases, bands and saddle relaxed again in r²SCAN, in our DFT code, with steps from PET-MAD (96 atoms): 343 s on 8 vCPUs (AMD EPYC).", "tighter r²SCAN relaxations of the phases in our DFT code (96 atoms): 284 s on 8 vCPUs (Intel Xeon).", "r²SCAN single points in our DFT code, with a search for lower electronic states (96 atoms): 559 s on 8 vCPUs (AMD EPYC).", "the phases, bands and saddle relaxed again in PBEsol, in our DFT code, with steps from PET-MAD (96 atoms): 365 s on 8 vCPUs (Intel Xeon).", "tighter PBEsol relaxations of the phases in our DFT code (96 atoms): 314 s on 8 vCPUs (AMD EPYC).", "PBEsol single points in our DFT code, with a search for lower electronic states (96 atoms): 118 s on 8 vCPUs (Intel Xeon).", "the phases, bands and saddle relaxed again in LDA, in our DFT code, with steps from PET-MAD (96 atoms): 589 s on 8 vCPUs (Intel Xeon).", "tighter LDA relaxations of the phases in our DFT code (96 atoms): 410 s on 8 vCPUs (Intel Xeon).", "LDA single points in our DFT code, with a search for lower electronic states (96 atoms): 128 s on 8 vCPUs (Intel Xeon).", "HSE06 single points in our DFT code, with a search for lower electronic states (96 atoms): 1,115 s on 16 vCPUs (AMD EPYC)."]}